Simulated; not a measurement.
{"formula": "LiMg2InSe4", "space_group": "Pmn2_1", "property": "point defect", "of": {"defect": "interstitial H"}, "method": {"name": "HSE06 supercell at one k-point, with the atoms held where r²SCAN+rVV10 left them after a search in PBEsol, and corrected for its size", "program": "VASP 6.6.1, with our DFT code for the band gap and the permittivities, and pydefect 0.10.1 for the correction", "known_error": "Hydrogen's levels were 0.09 eV from measured ones on average in eight semiconductors, though in wide gaps it came out deep where a shallow state is also seen."}, "notes": ["Charges from +1 to −1 were calculated, in a supercell of 48 atoms whose images lie 9.9 Å apart. There, at one mean-value k-point, away from Γ, VASP relaxed eleven defect structures with PBEsol, and then, with r²SCAN+rVV10, the best at each charge that the defect held. A relaxation stops, often at its first step in the second functional, once it is predicted to gain under 4 meV more in the first or 8 meV in the second, and that gain is counted. One that runs out of steps may have up to 50 meV left. The size correction (after Kumagai and Oba) uses a static permittivity of 7.0 to 7.6 by axis.", "Only its likeliest places were calculated, so a lower one may have been missed. Only the nearest neighbours are listed, so longer bonds may be left out.", "The remaining notes are on the crystal's structure and ground state.", "The gap in r²SCAN+rVV10 is typically 20 to 30% too narrow, by our tests."], "caution": "Some of these results are doubtful; see the notes after them.", "values": {"host_band_gap_eV": 3.11, "stable_charges": [1, -1], "transition_levels": [{"charges": "+1/-1", "above_valence_band_eV": 2.13, "below_conduction_band_eV": 0.98}]}, "structure": {"cell": {"a": 8.431, "b": 7.248, "c": 6.813}, "sites": [["Li", "2a", 0, 0.1624, 0], ["Mg", "4b", 0.2486, 0.3324, 0.4988], ["In", "2a", 0, 0.8309, 0.4977], ["Se", "2a", 0, 0.1668, 0.6269], ["Se", "2a", 0, 0.8313, 0.1171], ["Se", "4b", 0.246, 0.3326, 0.1211]], "relaxed_in": "r²SCAN+rVV10", "starting_structure": "a calculated one from the Alexandria database"}, "ground_state": {"method": "r²SCAN+rVV10", "program": "our DFT code", "energy_above_hull_meV_per_atom": 13, "magnetic_order": "none"}, "notes_on_the_results": {"notes": ["VASP then ran HSE06 on four of the defect's structures and on the perfect cell, with the atoms held. Those are the states that were stable in r²SCAN or might become so, and the hybrid hasn't tested any other charge. The valence-band top is the perfect cell's highest level, moved by r²SCAN's step from its k-point to the true top, and the gap of 3.1 eV is HSE06's by our DFT code.", "As the Fermi level rises through the gap, the defect's charge goes from +1 to −1. (+1/−1) lies 2.13 eV above the valence-band top and 0.98 eV below the conduction-band bottom. It takes more than one electron at once (negative U), and there the charge 0 lies 0.83 eV higher.", "Counting from the valence-band top, the study from r²SCAN+rVV10's energies, in the same gap, has (+1/−1) at 2.00 eV.", "At a charge of +1, it has 1 Se at 1.48 Å, and one Li atom has moved 1.3 Å away from it. At a charge of −1, it has 1 In at 2.03 Å and 2 Mg at 2.11 Å.", "HSE06 often makes so wide a gap too narrow, by a few tenths of an eV or, in the widest, by over 2 eV, so levels may lie further from one edge or both than is given, and one just inside the true gap may be missed."]}, "run_times": {"this_property": ["Our DFT code, r²SCAN single point, 2 runs (16 atoms): 16 s (24 k-points) and 33 s (96 k-points) on 4 vCPUs (Intel Xeon).", "Our DFT code, r²SCAN single point with band energies (16 atoms, 24 k-points, bands at 54 k-points): 28 s on 16 vCPUs (Intel Xeon).", "Our DFT code, r²SCAN single point with band energies, 2 runs (16 atoms, bands at 4 k-points): 20 s (24 k-points) and 26 s (54 k-points) on 4 vCPUs (Intel Xeon).", "Our DFT code, HSE06 single point with band energies (16 atoms, 36 k-points, bands at 2 k-points): 3.5 min on 16 vCPUs (Intel Xeon).", "Our DFT code, r²SCAN DFPT Γ-point phonons, permittivity and Born charges with their ground state (16 atoms, 36 k-points, further k-points of its own for the field's response): 2.1 min on 16 vCPUs (Intel Xeon).", "pydefect, finite-size charge corrections, 17 runs: 2 to 4 s each on 4 vCPUs, summing to 47 s.", "Its runs, timed or not, include those on the perfect crystal, and the semilocal search for the defect's structures."]}}